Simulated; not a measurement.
{"formula": "Fe5Ir6Ga", "space_group": "Cmmm", "property": "plasma frequency and Fermi velocity", "method": {"name": "r²SCAN", "program": "The DFT code and BoltzTraP2 26.3.1", "known_error": "In our tests on 28 metals, its plasma frequencies missed the measured ones by 13% in the median and were mostly too high, most of all in the magnets Fe and FeSn, at 1.7 and 2.6 times the measured."}, "notes": ["BoltzTraP2 interpolated the bands from 3577 irreducible k-points. The sums over the Fermi surface are at 300 K, without spin–orbit coupling. The plasma frequency is Drude's, unscreened. All electrons are taken to have one mean free path λ, which isn't calculated. Correlations that make electrons heavier are left out.", "These are the figures of the magnetic order that is given, and can change much with that order.", "The remaining notes are on the crystal's structure and ground state.", "r²SCAN puts the magnetic metals Cr, Fe and Co too low in energy beside many of their compounds, so one that has been made can seem unstable, most of all where that element is among its competing phases.", "r²SCAN can give a metal moments that are too large, or that the real one lacks, and can choose the wrong order."], "caution": "Some of these results are doubtful; see the notes after them.", "structure": {"cell": {"a": 4.235, "b": 12.704, "c": 6.009}, "sites": [["Fe", "2a", 0, 0, 0], ["Fe", "4i", 0, 0.334, 0], ["Fe", "4j", 0, 0.3309, 0.5], ["Ir", "4l", 0, 0.5, 0.2508], ["Ir", "8n", 0, 0.1662, 0.2495], ["Ga", "2d", 0, 0, 0.5]], "relaxed_in": "r²SCAN", "starting_structure": "a calculated one from the Alexandria database"}, "values": {"plasma_frequency_eV": 1.37, "rms_fermi_velocity_1e5_m_per_s": 2.0, "resistivity_times_mean_free_path_1e-16_ohm_m2": 65.9, "lowest_plasma_frequency_eV": 1.3, "highest_plasma_frequency_eV": 1.44, "resistivity_times_mean_free_path_along_best_axis_1e-16_ohm_m2": 62.1, "resistivity_times_mean_free_path_along_worst_axis_1e-16_ohm_m2": 74.2}, "ground_state": {"method": "r²SCAN", "program": "dft", "energy_above_hull_meV_per_atom": 3, "magnetic_order": "antiferromagnetic"}, "notes_on_the_results": {"notes": ["The plasma frequency is 1.44 eV along a, 1.36 along b and 1.30 along c, with a root mean square of 1.37. On their own k-mesh, these sums have 0.24 states per eV and atom at the Fermi level.", "The resistivity times λ is 62.1 × 10⁻¹⁶ Ω m² along c, 62.7 along a and 74.2 along b, with a harmonic mean of 65.9.", "In this method it has few carriers, whose number rests on a slight overlap of the bands, so these figures are only rough.", "The remaining notes are on the crystal's structure and ground state.", "The crystal's relaxation moved far from the starting structure.", "The crystal's relaxation began in space group P2/m with 12 atoms in the primitive cell, and ended within 0.03 Å of the higher symmetry of space group Cmmm."]}, "run_times": {"this_property": ["r²SCAN single point with band energies, 31 runs (24 atoms, 270 k-points, spin-polarised): from 68 s (bands at 160 k-points) to 4.8 min (bands at 255 k-points) on 16 vCPUs, summing to 83 min.", "BoltzTraP2, band interpolation and Boltzmann transport, 4 runs (24 atoms): from 9 s (26 bands, 70 irreducible k-points) to 20 s (30 bands, 1,318 irreducible k-points) on 4 vCPUs (AMD EPYC), summing to 50 s.", "BoltzTraP2, band interpolation and Boltzmann transport (24 atoms, 30 bands, 3,577 irreducible k-points): 39 s on 32 vCPUs (AMD EPYC).", "Together these used 23 vCPU-hours."]}}